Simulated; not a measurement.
{"formula": "CsCu3O2", "space_group": "P-3m1", "property": "large polarons", "method": {"name": "r²SCAN, by Fröhlich's model and Feynman's solution of it, from the band masses, the Born charges and the vibrations at Γ", "program": "dft", "known_error": "In our tests on six simple semiconductors and halides, the electrons' coupling lay within 20% of the value that follows from measurements in five (listed by Devreese, arXiv:cond-mat/0004497) and was half of it in CuCl (whose measured phonon we took from memory), and holes, edges of d or f bands and compounds of Pb, Bi or Po weren't tested."}, "notes": ["Masses are in electron masses, at the polar phonons' energy from each band edge, and α is the Fröhlich coupling. The model leaves out short-range forces, which can trap a carrier whatever its α.", "The remaining notes are on the crystal's structure and ground state.", "r²SCAN puts Cu's and Ag's filled d levels too high, so such a compound's gap is typically 0.8 to 1.5 eV too narrow, and can close."], "caution": "Some of these results are doubtful; see the notes after them.", "structure": {"cell": {"a": 5.106, "c": 5.59}, "sites": [["Cs", "1a", 0, 0, 0], ["Cu", "3f", 0.5, 0, 0.5], ["O", "2d", "1/3", "2/3", 0.3047]], "relaxed_in": "r²SCAN", "starting_structure": "a measured one from the Crystallography Open Database"}, "values": {"electron_frohlich_coupling": null, "electron_polaron_binding_meV": null, "electron_polaron_mass_m_e": null, "hole_frohlich_coupling": null, "hole_polaron_binding_meV": null, "hole_polaron_mass_m_e": null, "mean_longitudinal_polar_phonon_meV": null}, "ground_state": {"method": "r²SCAN", "program": "dft", "energy_above_hull_meV_per_atom": 0, "magnetic_order": "none"}, "notes_on_the_results": {"notes": ["A polar vibration is so soft that the coupling depends on small errors in the forces. The lowest polar one lies at 43 cm⁻¹, and its kinetic energy is 63% Cs and 32% Cu. Adding (2.5 meV)² to the square of each vibration's energy changes the coupling by more than our limit of 8%.", "ε∞ is 4.49 and ε₀ is 8.04, and 1/ε∞ − 1/ε₀, as a mean over directions, is 0.0995. The longitudinal polar modes that screen most lie between 6 and 72 meV. One mean stands for them only roughly. Of all this, only ε∞ counts as a value.", "Electrons, at Γ: the conductivity mass is 1.6, and α uses ⟨√m⟩² = 2.0. Summed over the polar modes, α is 5.38, and with a mean phonon of 12 meV the length √(ħ/2mω) is 12.8 Å. The polaron is bound by 68.1 meV, and its mass is 32. With the band's anisotropy, the coupling is taken to add to the polaron's mass as α = 7.36 would in a round band. By direction and band, the masses run from about 1.0 to 11 or more, so one mass stands for them only roughly. The polaron's mass is unsure, since at so strong a coupling it rises steeply with any error in α, and the carrier may trap itself. Another valley at M, 0.10 eV further from the gap, is left out. None of these numbers for the electrons counts as a value, since they rest on that soft vibration.", "Holes, at A: the conductivity mass is 1.0, and α uses ⟨√m⟩² = 1.1, over 2 bands. Summed over the polar modes, α is 4.06, and with a mean phonon of 12 meV the length √(ħ/2mω) is 17.0 Å. The polaron is bound by 49.8 meV, and its mass is 3.8. With the band's anisotropy, the coupling is taken to add to the polaron's mass as α = 4.94 would in a round band. The bands' mixing, which is left out, would make the polaron heavier. By direction and band, the masses run from about 0.41 to 6.6 or more, so one mass stands for them only roughly. None of these numbers for the holes counts as a value, since they rest on that soft vibration."]}, "run_times": {"this_property": ["r²SCAN DFPT Γ-point phonons, permittivity and Born charges with their ground state (6 atoms, 135 k-points, further k-points of its own for the field's response): 24 s on 16 vCPUs (AMD EPYC).", "r²SCAN DFPT Γ-point phonons with their ground state (6 atoms, 486 k-points): 27 s on 16 vCPUs (AMD EPYC).", "r²SCAN single point with band energies, 5 runs (6 atoms, 100 k-points): from 5 s (bands at 16 k-points) to 10 s (bands at 56 k-points) on 4 vCPUs (AMD EPYC), summing to 35 s.", "Together these used 16 vCPU-minutes."]}}